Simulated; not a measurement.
{"formula": "BaPtF6", "space_group": "R-3", "property": "spin–orbit splittings at the band edges", "method": {"name": "r²SCAN with spin–orbit coupling", "program": "dft", "known_error": "In our tests on 11 semiconductors with no atom heavier than tellurium, r²SCAN's split-off energies were typically 5% under the measured ones (in Carrier and Wei, arXiv:cond-mat/0403409), while its gaps are usually too narrow, and its spin splittings have had only one test against measurement (Sakano et al., arXiv:1205.3005)."}, "notes": ["The bands, and so the gap, were made self-consistent with spin–orbit coupling, with no atom moved.", "The crystal has an inversion, which with time reversal keeps every level twofold, so no band's spins are split.", "Coordinates of k are in the reciprocal axes of the conventional cell.", "The remaining notes are on the crystal's structure and ground state.", "In our tests on compounds of Rh, Ir, Pd, Pt or Au with oxygen or a halogen, the gap in r²SCAN was typically 30 to 50% narrower than HSE06's, which may itself be too wide.", "With spin–orbit coupling a gap in r²SCAN is usually too narrow, so it needn't be nearer the real one than the gap without."], "caution": "Some of these results are doubtful; see the notes after them.", "structure": {"cell": {"a": 7.376, "c": 7.245}, "sites": [["Ba", "3a", 0, 0, 0], ["Pt", "3b", 0, 0, 0.5], ["F", "18f", 0.0651, 0.231, 0.6673]], "relaxed_in": "r²SCAN", "starting_structure": "a calculated one, made by putting other elements into a structure from the Materials Project or the Crystallography Open Database and relaxing it with the learned potential PET-OMat"}, "values": {"r²SCAN_gap_without_the_coupling_eV": 3.22, "r²SCAN_gap_with_the_coupling_eV": 2.96, "valence_top_at": "zone-boundary point k = (0.5, 0, 0.5)", "conduction_bottom_at": "Γ", "valence_spin_splitting_meV": 0, "valence_spin_splitting_coefficient_α_eV_Å": 0, "conduction_spin_splitting_meV": 0, "conduction_spin_splitting_coefficient_α_eV_Å": 0}, "ground_state": {"method": "r²SCAN", "program": "dft", "energy_above_hull_meV_per_atom": 0, "magnetic_order": "none"}, "notes_on_the_results": {"notes": ["Without the coupling, the valence edge at the zone-boundary point k = (0.5, 0.5, 0) has three levels within 409 meV. With it, the second pair of levels there lies 603 meV lower than the first, and the third 885 meV lower. The closest fit to one threefold level has a split-off energy of 682 meV, with the reverse of the coupling's sign in p orbitals. That doesn't count as a value, since levels so far apart may be unrelated, and fit by chance.", "Without the coupling, the conduction edge isn't a threefold level that lies clear of the other bands, so it gets no split-off energy."]}, "run_times": {"this_property": ["r²SCAN+SOC single point with band energies (8 atoms, 100 k-points, with a search for the band edges over many further k-points): 12 s on 16 vCPUs (AMD EPYC)."]}}